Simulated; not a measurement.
{"formula": "BaCu3", "space_group": "P6_3/mmc", "property": "electric field gradients and quadrupole couplings", "method": {"name": "r²SCAN", "program": "dft", "known_error": "In our tests on 74 crystals, 83 quadrupole couplings of various elements lay typically 10% from the measured ones, and within 25% four times in five, though small ones can be far off."}, "notes": ["The gradients are for atoms at rest. Vzz is the tensor's principal value of largest size. A coupling is the size of eQVzz/h, for the isotope's tabulated quadrupole moment Q (Stone, IAEA, INDC(NDS)-0833, 2021). A site's number counts its element's sites in the structure's order."], "caution": "Some of these results are doubtful; see the notes after them.", "values": {"sites": {"Ba": {"Vzz_1e21_V_per_m2": -14.4, "asymmetry": 0.0, "isotope": "137Ba", "quadrupole_coupling_size_MHz": 82.3, "highest_NQR_line_MHz": 41.2}, "Cu1": {"Vzz_1e21_V_per_m2": 5.39, "asymmetry": 0.0, "Vzz_axis": "along c", "isotope": "63Cu", "quadrupole_coupling_size_MHz": 28.7, "highest_NQR_line_MHz": 14.3}, "Cu2": {"Vzz_1e21_V_per_m2": 6.43, "asymmetry": 0.0, "Vzz_axis": "along c", "isotope": "63Cu", "quadrupole_coupling_size_MHz": 34.2, "highest_NQR_line_MHz": 17.1}}}, "structure": {"cell": {"a": 4.237, "c": 10.966}, "sites": [["Ba", "2c", "1/3", "2/3", 0.25], ["Cu", "2a", 0, 0, 0], ["Cu", "4f", "1/3", "2/3", 0.5296]], "relaxed_in": "r²SCAN", "starting_structure": "a calculated one from the Alexandria database"}, "ground_state": {"method": "r²SCAN", "program": "dft", "energy_above_hull_meV_per_atom": 0, "magnetic_order": "none"}, "notes_on_the_results": {"notes": ["By Löwdin's projections, Cu1's d orbitals hold 9.79 electrons, and dxy + dx²−y² − (dxz + dyz)/2 − dz² is −0.03, with z along the axis of Vzz; Cu2's d orbitals hold 9.78 electrons, and dxy + dx²−y² − (dxz + dyz)/2 − dz² is −0.02, with z along the axis of Vzz. These counts move charge from anions to cations, so they compare only between sites with like neighbours, and to about 0.03 electron. A positive imbalance makes Vzz more positive, but uneven p orbitals, which aren't counted, often outweigh it.", "At Ba, a coarser mesh of k-points may change the gradient by up to a quarter, or by 0.04 × 10²¹ V/m² where it is small."]}, "run_times": {"this_property": ["r²SCAN single point with electric field gradients (8 atoms, 2,888 k-points): 13 s on 16 vCPUs (AMD EPYC).", "r²SCAN single point with electric field gradients (8 atoms, 1,350 k-points): 38 s on 4 vCPUs (Intel Xeon).", "r²SCAN single point (8 atoms, 720 k-points): 29 s on 4 vCPUs (Intel Xeon).", "Together these used 7.9 vCPU-minutes."]}}